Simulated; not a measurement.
{"reaction": "YPh3 → YPh2 + Ph", "what": "Loss of Ph from triphenylyttrium as a radical, in the gas", "ligands": {"Ph": "phenyl"}, "about": "Each species is calculated as one uncharged molecule in vacuum, in its lowest form found, whatever its form in a real solid, liquid or vapour. Molecules are chosen to fill series, and some have never been made.", "series": ["Loss of Ph from MPh3 as a radical, in the gas", "Loss of X from YX3 as a radical, in the gas", "Loss of Ph from YPhZ2 as a radical, in the gas"], "method": {"program": "The DFT code, in Gaussian basis sets, with all electrons and scalar relativity (X2C).", "structures": "Shapes, conformers and spins were searched with the learned potential OrbMol-v2. The lowest few of each spin were then relaxed in PBE0-D3(BJ), which also gave the harmonic vibrations. That used x2c-TZVPPall on C and H, and the energies' basis on other atoms.", "energies": "Single points on those structures, each with a search for lower electronic states, in x2c-TZVPPall (quadruple zeta from K on) with added diffuse functions, and with no counterpoise correction. Open shells are unrestricted, and so is a singlet where that lowers it. Each species has the spin that is lowest in ωB97M-V, which is the main method. ωB97M(2) is a double hybrid. Its second-order term can fail badly for a partly filled d shell, above all in the first row.", "CCSD(T)": "On restricted Hartree–Fock orbitals, in x2c-TZVPPall, plus MP2's change on going to x2c-QZVPPall with added diffuse functions. Hf to Hg instead have cc-pwCVTZ-PP and cc-pwCVQZ-PP, with core potentials. The valence is correlated, with any shells just under it, and the rest is frozen. It isn't extrapolated to a complete basis.", "thermal_terms": "An ideal gas at 1 bar, of rigid rotors with PBE0-D3(BJ)'s unscaled harmonic vibrations. The entropy of modes under about 100 cm⁻¹ is damped by Grimme's formula. Only one conformer counts, so entropies and free energies of floppy molecules are rough. All the methods share these terms, and the spin–orbit shift.", "charges_and_bond_orders": "Intrinsic charges and spin populations come from the DFT code's own form of intrinsic atomic orbitals, and bond orders are Wiberg–Mayer indices in similar orbitals.", "spin_orbit_coupling": "Its shift is that of self-consistent two-component PBE0, in a triple-zeta basis with spin–orbit core potentials on heavy atoms. A light degenerate radical has its first-order lowering instead, and a free F, Cl or Br atom has its hydride's shift plus that lowering (an atom's from the DFT code's built-in PBE atom)."}, "check_against_measurements": "This reaction counts as unchecked, as the check had too few cases like it. On 30 measured transition metals' bond enthalpies (nearly all to F, Cl or methyl, and none of them to Zr or Hf), ωB97M-V is off by a mean of 18 kJ/mol (4.8%), and passes the marks that were set beforehand.", "check_of_the_search": "Of 139 random reactions that were searched again, with 2.5 times the effort and other random starts, 0 of 263 species and 2 of 32 saddles came out over 4 kJ/mol lower. The largest fall in a barrier was 41 kJ/mol (13%). The reaction enthalpies moved by a mean of 0.1 kJ/mol (0.04%). That leaves out 1 whose repeat hadn't ended.", "products_less_reactants": {"enthalpy_at_298_K_kJ_per_mol": {"ωB97M-V": 343.9, "PBE0-D3(BJ)": 321.2, "r²SCAN-D4": 309.7, "ωB97M(2)": 335.9, "CCSD(T)": 340.3}, "agreement": "The 5 values agree on its sign. They span 34 kJ/mol, or 10% of ωB97M-V's.", "its_parts_kJ_per_mol": {"ωB97M-V electronic energy": 350.2, "spin–orbit shift": 0.0, "PBE0-D3(BJ) zero-point energy": -5.0, "heating to 298 K": -1.3}, "PBE0-D3(BJ)_entropy_at_298_K_J_per_mol_K": 178, "ωB97M-V_Gibbs_energy_at_1_bar_kJ_per_mol": {"298 K": 291, "500 K": 252, "700 K": 214}, "D3(BJ)_dispersion's_part_of_PBE0's_value_kJ_per_mol": 15.6}, "the_broken_bond_in_PBE0-D3(BJ)": {"ligand": "Ph", "distances_Å": {"Y–C": 2.31}, "bond_order": 0.72, "relaxed_force_constant_N_per_m": 166, "ligand's_intrinsic_charge_e": -0.42, "ligand's_Bader_charge_e": -0.68, "electronic_energy_to_part_the_unrelaxed_fragments_kJ_per_mol": 353, "their_relaxation_afterwards_kJ_per_mol": {"the rest": -4, "the ligand": -22}}, "ceilings_on_the_rate": {"method": "A rough ceiling, as no path was searched: the equilibrium constant, times the rate at which the two products would rejoin if every collision of hard spheres 5 Å across did so, and at most kT/h. A barrier to rejoining, a change of spin or the need to line up makes the real rate lower, perhaps by powers of ten. It's the forward rate alone, in the high-pressure limit, so a small molecule at a reactor's pressure can be far slower, and a surface far faster. The rates aren't checked against measurements, and an error of 10 kJ/mol changes one 8-fold at 300 °C. The methods share their entropies, whose error can be tenfold too, and isn't in the spread.", "200 °C": {"log10_of_the_rate_per_s": {"ωB97M-V": -18.7, "PBE0-D3(BJ)": -16.2, "r²SCAN-D4": -15.0, "ωB97M(2)": -17.8, "CCSD(T)": -18.3}, "spread_across_methods_in_powers_of_ten": 3.8, "in_ωB97M-V": {"set_by": "the products' parting", "ΔH_kJ_per_mol": 342, "log10_of_the_prefactor_of_exp(−ΔH/RT)_per_s": 19.0}}, "300 °C": {"log10_of_the_rate_per_s": {"ωB97M-V": -12.1, "PBE0-D3(BJ)": -10.0, "r²SCAN-D4": -8.9, "ωB97M(2)": -11.3, "CCSD(T)": -11.7}, "spread_across_methods_in_powers_of_ten": 3.1, "in_ωB97M-V": {"set_by": "the products' parting", "ΔH_kJ_per_mol": 340, "log10_of_the_prefactor_of_exp(−ΔH/RT)_per_s": 18.9}}, "400 °C": {"log10_of_the_rate_per_s": {"ωB97M-V": -7.4, "PBE0-D3(BJ)": -5.6, "r²SCAN-D4": -4.7, "ωB97M(2)": -6.8, "CCSD(T)": -7.1}, "spread_across_methods_in_powers_of_ten": 2.7, "in_ωB97M-V": {"set_by": "the products' parting", "ΔH_kJ_per_mol": 339, "log10_of_the_prefactor_of_exp(−ΔH/RT)_per_s": 18.9}}}, "species": [{"species": "YPh3", "name": "triphenylyttrium", "formula": "C18H15Y", "spin": "singlet", "starts_relaxed": {"by the learned potential": 32, "by DFT, until clearly higher": 2}, "in_PBE0-D3(BJ)": {"bonds_to_the_centre": [{"ligand": "Ph", "count": 3, "distances_Å": {"Y–C": 2.309}, "bond_order": 0.72, "relaxed_force_constant_N_per_m": 166, "ligand's_intrinsic_charge_e": -0.4}], "angles_degrees": {"C–Y–C": [119, 120, 121]}, "centre's_charge_e": {"intrinsic": 1.22, "Bader": 2.03}, "dipole_moment_D": 0.36, "highest_filled_level_eV": -6.58, "orbital_gap_eV": 5.01, "zero_point_energy_kJ_per_mol": 702.9, "entropy_at_298_K_J_per_mol_K": 584, "strongest_harmonic_infrared_bands_[cm⁻¹,km/mol]": [[287, 176], [720, 182], [1319, 65], [3189, 81], [3206, 84]], "atoms_Å": "Y 0.000 0.000 0.000; C -2.843 -2.162 0.421; C -3.332 -3.349 -0.100; C -2.546 -4.121 -0.953; C -1.269 -3.703 -1.277; C -0.798 -2.510 -0.732; C -1.555 -1.702 0.124; H -3.487 -1.581 1.075; H -4.334 -3.680 0.149; H -2.936 -5.046 -1.361; H -0.645 -4.298 -1.934; H 0.244 -2.249 -0.990; C -0.522 3.504 -0.662; C -1.207 4.561 -0.086; C -2.083 4.341 0.974; C -2.276 3.059 1.452; C -1.581 2.013 0.848; C -0.688 2.189 -0.213; H 0.161 3.714 -1.481; H -1.059 5.570 -0.455; H -2.612 5.173 1.422; H -2.961 2.873 2.271; H -1.812 1.002 1.238; C 2.513 0.261 -1.025; C 3.737 0.241 -1.690; C 4.763 -0.522 -1.164; C 4.555 -1.249 0.005; C 3.325 -1.220 0.641; C 2.259 -0.461 0.145; H 1.743 0.926 -1.460; H 3.888 0.819 -2.595; H 5.727 -0.551 -1.659; H 5.364 -1.845 0.413; H 3.195 -1.808 1.545"}}, {"species": "YPh2", "name": "diphenylyttrium", "formula": "C12H10Y", "spin": "doublet", "⟨S²⟩_in_ωB97M-V": 0.751, "starts_relaxed": {"by the learned potential": 32, "by DFT, until clearly higher": 3}, "in_PBE0-D3(BJ)": {"bonds_to_the_centre": [{"ligand": "Ph", "count": 2, "distances_Å": {"Y–C": 2.279}, "bond_order": 0.76, "relaxed_force_constant_N_per_m": 176, "ligand's_intrinsic_charge_e": -0.39}], "angles_degrees": {"C–Y–C": [119]}, "centre's_charge_e": {"intrinsic": 0.79, "Bader": 1.39}, "centre's_intrinsic_spin_population": 0.95, "dipole_moment_D": 0.59, "highest_filled_level_eV": -4.03, "orbital_gap_eV": 2.3, "zero_point_energy_kJ_per_mol": 467.3, "entropy_at_298_K_J_per_mol_K": 474, "strongest_harmonic_infrared_bands_[cm⁻¹,km/mol]": [[270, 93], [713, 59], [2905, 97], [3190, 55], [3206, 64]], "atoms_Å": "Y 0.000 0.000 0.000; C -1.472 0.000 2.304; C -2.208 -0.028 3.486; C -3.316 -0.852 3.551; C -3.673 -1.627 2.450; C -2.924 -1.579 1.286; C -1.796 -0.759 1.180; H -0.591 0.672 2.305; H -1.922 0.581 4.336; H -3.908 -0.895 4.458; H -4.543 -2.271 2.510; H -3.225 -2.195 0.444; C 1.315 -0.633 -2.312; C 1.959 -0.973 -3.499; C 2.550 -2.220 -3.592; C 2.492 -3.100 -2.514; C 1.845 -2.736 -1.345; C 1.235 -1.484 -1.211; H 0.853 0.374 -2.290; H 1.999 -0.279 -4.331; H 3.057 -2.512 -4.504; H 2.958 -4.076 -2.596; H 1.816 -3.442 -0.521"}}, {"species": "Ph", "name": "phenyl radical", "formula": "C6H5", "smiles": "[c]1ccccc1", "spin": "doublet", "⟨S²⟩_in_ωB97M-V": 0.759}], "run_times": ["search over shapes, conformers and spins, with the learned potential OrbMol-v2, 3 runs (11 to 34 atoms): 17 to 363 s each on 4 vCPUs (AMD EPYC).", "PBE0-D3(BJ) relaxations and vibrations, in the DFT code, 2 runs (23 to 34 atoms): 840 to 894 s each on 16 vCPUs (AMD EPYC).", "single points in four functionals, with PBE0's charges and bond orders, in the DFT code, 2 runs (23 to 34 atoms): 362 to 469 s each on 16 vCPUs (AMD EPYC).", "PBE0-D3(BJ) relaxations and vibrations, in the DFT code (11 atoms): 28 s on 4 vCPUs (AMD EPYC).", "single points in four functionals, with PBE0's charges and bond orders, in the DFT code (11 atoms): 41 s on 4 vCPUs (AMD EPYC).", "PBE0 single points without and with spin–orbit coupling, in the DFT code (34 atoms): 43 s on 16 vCPUs (AMD EPYC).", "CCSD(T) in a triple-zeta basis, and MP2 in a quadruple-zeta one, in the DFT code, 2 runs (23 to 34 atoms): 106 to 124 s each on one H200.", "PBE0 single points without and with spin–orbit coupling, in the DFT code (23 atoms): 343 s on 8 vCPUs (AMD EPYC).", "PBE0 single points without and with spin–orbit coupling, in the DFT code (11 atoms): 17 s on 4 vCPUs (AMD EPYC).", "CCSD(T) in a triple-zeta basis, and MP2 in a quadruple-zeta one, in the DFT code (11 atoms): 76 s on 16 vCPUs (AMD EPYC).", "PBE0-D3(BJ) single points of the two unrelaxed fragments, in the DFT code (23 atoms): 25 s on 16 vCPUs (AMD EPYC)."]}